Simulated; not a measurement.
{"formula": "Zn2Ga2O5", "space_group": "R3m", "property": "large polarons", "method": {"name": "r²SCAN, by Fröhlich's model and Feynman's solution of it, from the band masses, the Born charges and the vibrations at Γ", "program": "dft", "known_error": "In our tests on six simple semiconductors and halides, the electrons' coupling lay within 20% of the value that follows from measurements in five (listed by Devreese, arXiv:cond-mat/0004497) and was half of it in CuCl (whose measured phonon we took from memory), and holes, edges of d or f bands and compounds of Pb, Bi or Po weren't tested."}, "notes": ["Masses are in electron masses, at the polar phonons' energy from each band edge, and α is the Fröhlich coupling. The model leaves out short-range forces, which can trap a carrier whatever its α.", "The remaining notes are on the crystal's structure and ground state.", "The gap of an oxide of Zn, Cd, In or tetravalent Sn in r²SCAN is often half the real one."], "values": {"electron_frohlich_coupling": 1.15, "electron_polaron_binding_meV": 79, "electron_polaron_mass_m_e": 0.29, "hole_frohlich_coupling": null, "hole_polaron_binding_meV": null, "hole_polaron_mass_m_e": null, "mean_longitudinal_polar_phonon_meV": 67}, "structure": {"cell": {"a": 3.176, "c": 33.635}, "sites": [["Zn", "3a", 0, 0, 0], ["Zn", "3a", 0, 0, 0.1598], ["Ga", "3a", 0, 0, 0.4133], ["Ga", "3a", 0, 0, 0.5798], ["O", "3a", 0, 0, 0.08], ["O", "3a", 0, 0, 0.2183], ["O", "3a", 0, 0, 0.3538], ["O", "3a", 0, 0, 0.4728], ["O", "3a", 0, 0, 0.9415]], "relaxed_in": "r²SCAN", "starting_structure": "a calculated one from the Alexandria database"}, "ground_state": {"method": "r²SCAN", "program": "dft", "energy_above_hull_meV_per_atom": 89, "magnetic_order": "none"}, "notes_on_the_results": {"notes": ["ε∞ is 4.05 and ε₀ is 12.2, and 1/ε∞ − 1/ε₀, as a mean over directions, is 0.165. The longitudinal polar modes that screen most lie between 45 and 91 meV.", "Electrons, at Γ: the conductivity mass is 0.24, and α uses ⟨√m⟩² = 0.24. Summed over the polar modes, α is 1.15, and with a mean phonon of 67 meV the length √(ħ/2mω) is 15.5 Å. The polaron is bound by 78.6 meV, and its mass is 0.29.", "Holes, at Γ: their bands are flat in some direction, so they have no mass, and the model doesn't apply."]}, "run_times": {"this_property": ["r²SCAN DFPT Γ-point phonons, permittivity and Born charges with their ground state (9 atoms, 169 k-points, further k-points of its own for the field's response): 40 s on 16 vCPUs (AMD EPYC).", "r²SCAN single point with band energies (9 atoms, 98 k-points, bands at 56 k-points): 14 s on 4 vCPUs (AMD EPYC).", "Together these used 12 vCPU-minutes."]}}